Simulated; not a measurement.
{"material": "β-Al₀.₅In₀.₅GaO₃/β-Al₀.₅Ga₁.₅O₃ on β-Ga₂O₃(010)", "family": "junctions of β-Ga₂O₃'s alloys", "design": {"substrate": "beta-Ga2O3", "face": "010", "first": "beta-Al0.5In0.5GaO3", "second": "beta-Al0.5Ga1.5O3"}, "junction": "β-Al₀.₅In₀.₅GaO₃/β-Al₀.₅Ga₁.₅O₃ on β-Ga₂O₃(010)", "structure": "β-gallia", "substrate": "β-Ga₂O₃", "face": "(010)", "method": {"program": "dft", "version": "0.2.0 for most permittivities and relaxations of superlattices", "settings": "PAW at 520 eV. Each layer is relaxed in r²SCAN as a strained bulk crystal. Its band edges are those of a dielectric-dependent hybrid, which is PBE0 with its share of exact exchange set once to the inverse of the layer's electronic permittivity in r²SCAN. r²SCAN adds the shifts from a finer k-mesh and from spin–orbit coupling. The potentials at the atoms of an r²SCAN superlattice line up the two layers, whose middles are held while the interfaces relax, and the barriers are the mean of its two interfaces'."}, "check_against_measurements": {"summary": "The barrier for electrons was compared with 10 measured junctions of β-(Al,Ga)₂O₃ on β-Ga₂O₃ (Bhuiyan et al., 2020, 2021 and 2023; Wakabayashi et al., 2018), each a valence offset from photoemission plus measured gaps, with up to 52% Al, which was rounded to eighths. Its mean error was 0.07 eV in a value and 0.12 eV in a change between two junctions, but nine of the ten come from one laboratory and are uncertain by 0.15 to 0.2 eV, and four are on (100), which isn't offered here since its calculated value depends by up to 0.2 eV on where the alloy's cell is cut. The barrier for holes, on which the type of alignment rests, failed its check, and the face's effect, alloys with In or more Al, other substrates and the gaps are unchecked.", "properties": {"barrier for electrons": {"bar": "met", "least_change_taken_as_resolved": "0.2 eV"}}, "failed": {"barrier for holes": "an error in a change of 0.133 eV, against a bar of 0.06 and 0.125 for predicting no change"}}, "warnings": "An alloy is one small ordered cell, the interfaces are undoped, and the atoms don't vibrate. Whether a layer could be grown, or would relax its strain, separate or take another structure, is untested.", "definitions": "The barrier for electrons is the second layer's conduction edge less the first's, and that for holes is the first's valence edge less the second's. Of the four methods, the last is the result, and the only one that the check against measurements speaks of. The substrate only sets the lattice in the plane. Strain is positive under tension, against a lattice that in an alloy is interpolated linearly between calculated ones.", "barriers_from_the_first_layer_into_the_second_eV": {"r²SCAN": {"electrons": 0.532, "holes": 0.105}, "HSE06": {"electrons": 0.566, "holes": 0.125}, "dielectric-dependent hybrid": {"electrons": 0.591, "holes": 0.159}, "that hybrid with spin–orbit coupling": {"electrons": 0.591, "holes": 0.158}}, "calculated_alignment": "straddling (type I)", "layers": [{"material": "β-Al₀.₅In₀.₅GaO₃", "is_an_ordered_model_of_an_alloy": true, "strains_along_the_cell_vectors_in_the_plane_percent": [-0.99, -2.02], "principal_strains_in_the_plane_percent": [-2.65, -0.72], "strain_along_the_growth_percent": 1.16, "mean_bonds_A": {"In–O": 2.128, "Al–O": 1.963, "Ga–O in tetrahedra": 1.84}, "electronic_permittivity_r2scan": 3.62, "share_of_exact_exchange": 0.276, "orbitals_of_the_edges_r2scan": {"valence": {"O 2p": 0.985, "Ga 3d": 0.01}, "conduction": {"O 2s": 0.281, "O 2p": 0.092, "In 5s": 0.213, "In 5p": 0.013, "Al 3s": 0.073, "Ga 4s": 0.316, "Ga 4p": 0.01}}, "gap_eV": {"r²SCAN": 2.641, "HSE06": 3.714, "dielectric-dependent hybrid": 4.69, "that hybrid with spin–orbit coupling": 4.691}, "structure_before_relaxing_A": {"symbols": ["O", "O", "O", "O", "O", "O", "O", "O", "O", "O", "O", "O", "In", "In", "Al", "Al", "Ga", "Ga", "Ga", "Ga"], "cell": [[5.809, 0.0, 0.0], [-2.925066, 11.899769, 0.0], [0.0, 0.0, 3.131851]], "positions": [[0.156354, 1.963462, 0.0], [2.764431, 2.05866, 0.0], [0.04208, 5.902285, 0.0], [2.841854, 5.997484, 0.0], [0.119503, 9.841109, 0.0], [2.72758, 9.936307, 0.0], [4.304387, 0.047599, 1.565926], [1.582036, 3.891225, 1.565926], [4.190113, 3.986423, 1.565926], [-1.306179, 7.913346, 1.565926], [1.301898, 8.008545, 1.565926], [-1.420453, 11.85217, 1.565926], [2.990452, 4.045922, 0.0], [-0.106518, 7.853848, 0.0], [1.356015, 1.903963, 1.565926], [1.527919, 9.995806, 1.565926], [4.354899, 1.070979, 0.0], [-1.470965, 10.82879, 0.0], [-0.008432, 4.878905, 1.565926], [2.892366, 7.020864, 1.565926]]}, "structure_after_relaxing_A": {"symbols": ["O", "O", "O", "O", "O", "O", "O", "O", "O", "O", "O", "O", "In", "In", "Al", "Al", "Ga", "Ga", "Ga", "Ga"], "cell": [[5.809, 0.0, 0.0], [-2.925066, 11.899769, 0.0], [0.0, 0.0, 3.135835]], "positions": [[0.190585, 1.823605, 0.0], [2.680949, 1.862334, 0.0], [0.062675, 5.76862, 0.0], [2.821259, 6.131149, 0.0], [0.202985, 10.037435, 0.0], [2.693349, 10.076164, 0.0], [4.340293, 0.046621, 1.567917], [1.477548, 3.692052, 1.567917], [4.28986, 3.853941, 1.567917], [-1.405926, 8.045828, 1.567917], [1.406386, 8.207717, 1.567917], [-1.456359, 11.853148, 1.567917], [2.943227, 3.998786, 0.0], [-0.059293, 7.900984, 0.0], [1.302342, 1.763107, 1.567917], [1.581592, 10.136662, 1.567917], [4.345082, 1.014422, 0.0], [-1.461148, 10.885347, 0.0], [0.007093, 4.787312, 1.567917], [2.876841, 7.112457, 1.567917]]}}, {"material": "β-Al₀.₅Ga₁.₅O₃", "is_an_ordered_model_of_an_alloy": true, "strains_along_the_cell_vectors_in_the_plane_percent": [0.83, 0.92], "principal_strains_in_the_plane_percent": [0.82, 0.96], "strain_along_the_growth_percent": -0.83, "mean_bonds_A": {"Al–O": 1.945, "Ga–O": 1.995, "Ga–O in tetrahedra": 1.848}, "electronic_permittivity_r2scan": 3.57, "share_of_exact_exchange": 0.28, "orbitals_of_the_edges_r2scan": {"valence": {"O 2p": 0.983, "Ga 4p": 0.006, "Ga 3d": 0.006}, "conduction": {"O 2s": 0.303, "O 2p": 0.046, "Al 3s": 0.075, "Ga 4s": 0.559, "Ga 4p": 0.016}}, "gap_eV": {"r²SCAN": 3.278, "HSE06": 4.406, "dielectric-dependent hybrid": 5.439, "that hybrid with spin–orbit coupling": 5.44}, "structure_before_relaxing_A": {"symbols": ["O", "O", "O", "O", "O", "O", "O", "O", "O", "O", "O", "O", "Al", "Al", "Ga", "Ga", "Ga", "Ga", "Ga", "Ga"], "cell": [[5.809, 0.0, 0.0], [-2.925066, 11.899769, 0.0], [0.0, 0.0, 2.991042]], "positions": [[0.156354, 1.963462, 0.0], [2.764431, 2.05866, 0.0], [0.04208, 5.902285, 0.0], [2.841854, 5.997484, 0.0], [0.119503, 9.841109, 0.0], [2.72758, 9.936307, 0.0], [4.304387, 0.047599, 1.495521], [1.582036, 3.891225, 1.495521], [4.190113, 3.986423, 1.495521], [-1.306179, 7.913346, 1.495521], [1.301898, 8.008545, 1.495521], [-1.420453, 11.85217, 1.495521], [2.990452, 4.045922, 0.0], [-0.106518, 7.853848, 0.0], [1.356015, 1.903963, 1.495521], [1.527919, 9.995806, 1.495521], [4.354899, 1.070979, 0.0], [-1.470965, 10.82879, 0.0], [-0.008432, 4.878905, 1.495521], [2.892366, 7.020864, 1.495521]]}, "structure_after_relaxing_A": {"symbols": ["O", "O", "O", "O", "O", "O", "O", "O", "O", "O", "O", "O", "Al", "Al", "Ga", "Ga", "Ga", "Ga", "Ga", "Ga"], "cell": [[5.809, 0.0, 0.0], [-2.925066, 11.899769, 0.0], [0.0, 0.0, 2.982012]], "positions": [[0.155898, 1.981749, 0.0], [2.794061, 2.137197, 0.0], [0.035914, 5.950538, 0.0], [2.84802, 5.949231, 0.0], [0.089873, 9.762572, 0.0], [2.728036, 9.91802, 0.0], [4.297626, 0.031885, 1.491006], [1.61184, 3.928555, 1.491006], [4.146273, 4.044425, 1.491006], [-1.262339, 7.855344, 1.491006], [1.272094, 7.971214, 1.491006], [-1.413692, 11.867884, 1.491006], [2.977465, 4.0897, 0.0], [-0.093531, 7.810069, 0.0], [1.386395, 1.920402, 1.491006], [1.497539, 9.979367, 1.491006], [4.353545, 1.100213, 0.0], [-1.469611, 10.799557, 0.0], [-0.017654, 4.879998, 1.491006], [2.901588, 7.019771, 1.491006]]}}], "superlattice": {"thicknesses_A": {"β-Al₀.₅Ga₁.₅O₃": 10.4, "β-Al₀.₅In₀.₅GaO₃": 11.0}, "atoms_held": [2, 5, 9, 12, 16, 19, 22, 25, 29, 32, 36, 39, 44, 47, 50, 53, 58, 61, 64, 67, 71, 74, 78, 81, 85, 88, 93, 96, 100, 103, 107, 110, 113, 116, 121, 124, 127, 130, 135, 138], "structure_before_relaxing_A": {"symbols": ["O", "O", "O", "O", "O", "O", "O", "O", "O", "O", "O", "O", "O", "O", "O", "O", "O", "O", "O", "O", "O", "O", "O", "O", "O", "O", "O", "O", "O", "O", "O", "O", "O", "O", "O", "O", "O", "O", "O", "O", "O", "O", "Al", "Al", "Al", "Al", "Al", "Al", "Al", "Ga", "Ga", "Ga", "Ga", "Ga", "Ga", "Ga", "Ga", "Ga", "Ga", "Ga", "Ga", "Ga", "Ga", "Ga", "Ga", "Ga", "Ga", "Ga", "Ga", "Ga", "O", "O", "O", "O", "O", "O", "O", "O", "O", "O", "O", "O", "O", "O", "O", "O", "O", "O", "O", "O", "O", "O", "O", "O", "O", "O", "O", "O", "O", "O", "O", "O", "O", "O", "O", "O", "O", "O", "O", "O", "O", "O", "In", "In", "In", "In", "In", "In", "In", "Al", "Al", "Al", "Al", "Al", "Al", "Al", "Ga", "Ga", "Ga", "Ga", "Ga", "Ga", "Ga", "Ga", "Ga", "Ga", "Ga", "Ga", "Ga", "Ga"], "cell": [[5.809, 0.0, 0.0], [-2.925066, 11.899769, 0.0], [0.0, 0.0, 21.412464]], "positions": [[0.155898, 1.981749, 0.0], [0.155898, 1.981749, 2.982012], [0.155898, 1.981749, 5.964024], [0.155898, 1.981749, 8.946036], [2.794061, 2.137197, 2.982012], [2.794061, 2.137197, 5.964024], [2.794061, 2.137197, 8.946036], [0.035914, 5.950538, 0.0], [0.035914, 5.950538, 2.982012], [0.035914, 5.950538, 5.964024], [0.035914, 5.950538, 8.946036], [2.84802, 5.949231, 2.982012], [2.84802, 5.949231, 5.964024], [2.84802, 5.949231, 8.946036], [0.089873, 9.762572, 0.0], [0.089873, 9.762572, 2.982012], [0.089873, 9.762572, 5.964024], [0.089873, 9.762572, 8.946036], [2.728036, 9.91802, 2.982012], [2.728036, 9.91802, 5.964024], [2.728036, 9.91802, 8.946036], [4.297626, 0.031885, 1.491006], [4.297626, 0.031885, 4.473018], [4.297626, 0.031885, 7.45503], [1.61184, 3.928555, 1.491006], [1.61184, 3.928555, 4.473018], [1.61184, 3.928555, 7.45503], [1.61184, 3.928555, 10.437042], [4.146273, 4.044425, 1.491006], [4.146273, 4.044425, 4.473018], [4.146273, 4.044425, 7.45503], [-1.262339, 7.855344, 1.491006], [-1.262339, 7.855344, 4.473018], [-1.262339, 7.855344, 7.45503], [-1.262339, 7.855344, 10.437042], [1.272094, 7.971214, 1.491006], [1.272094, 7.971214, 4.473018], [1.272094, 7.971214, 7.45503], [-1.413692, 11.867884, 1.491006], [-1.413692, 11.867884, 4.473018], [-1.413692, 11.867884, 7.45503], [-1.413692, 11.867884, 10.437042], [2.977465, 4.0897, 0.0], [2.977465, 4.0897, 2.982012], [2.977465, 4.0897, 5.964024], [2.977465, 4.0897, 8.946036], [-0.093531, 7.810069, 2.982012], [-0.093531, 7.810069, 5.964024], [-0.093531, 7.810069, 8.946036], [1.386395, 1.920402, 1.491006], [1.386395, 1.920402, 4.473018], [1.386395, 1.920402, 7.45503], [1.497539, 9.979367, 1.491006], [1.497539, 9.979367, 4.473018], [1.497539, 9.979367, 7.45503], [1.497539, 9.979367, 10.437042], [4.353545, 1.100213, 0.0], [4.353545, 1.100213, 2.982012], [4.353545, 1.100213, 5.964024], [4.353545, 1.100213, 8.946036], [-1.469611, 10.799557, 2.982012], [-1.469611, 10.799557, 5.964024], [-1.469611, 10.799557, 8.946036], [-0.017654, 4.879998, 1.491006], [-0.017654, 4.879998, 4.473018], [-0.017654, 4.879998, 7.45503], [2.901588, 7.019771, 1.491006], [2.901588, 7.019771, 4.473018], [2.901588, 7.019771, 7.45503], [2.901588, 7.019771, 10.437042], [0.190585, 1.823605, 12.00496], [0.190585, 1.823605, 15.140795], [0.190585, 1.823605, 18.27663], [2.680949, 1.862334, 12.00496], [2.680949, 1.862334, 15.140795], [2.680949, 1.862334, 18.27663], [2.680949, 1.862334, 0.0], [0.062675, 5.76862, 12.00496], [0.062675, 5.76862, 15.140795], [0.062675, 5.76862, 18.27663], [2.821259, 6.131149, 12.00496], [2.821259, 6.131149, 15.140795], [2.821259, 6.131149, 18.27663], [2.821259, 6.131149, 0.0], [0.202985, 10.037435, 12.00496], [0.202985, 10.037435, 15.140795], [0.202985, 10.037435, 18.27663], [2.693349, 10.076164, 12.00496], [2.693349, 10.076164, 15.140795], [2.693349, 10.076164, 18.27663], [2.693349, 10.076164, 0.0], [4.340293, 0.046621, 10.437042], [4.340293, 0.046621, 13.572877], [4.340293, 0.046621, 16.708712], [4.340293, 0.046621, 19.844547], [1.477548, 3.692052, 13.572877], [1.477548, 3.692052, 16.708712], [1.477548, 3.692052, 19.844547], [4.28986, 3.853941, 10.437042], [4.28986, 3.853941, 13.572877], [4.28986, 3.853941, 16.708712], [4.28986, 3.853941, 19.844547], [-1.405926, 8.045828, 13.572877], [-1.405926, 8.045828, 16.708712], [-1.405926, 8.045828, 19.844547], [1.406386, 8.207717, 10.437042], [1.406386, 8.207717, 13.572877], [1.406386, 8.207717, 16.708712], [1.406386, 8.207717, 19.844547], [-1.456359, 11.853148, 13.572877], [-1.456359, 11.853148, 16.708712], [-1.456359, 11.853148, 19.844547], [2.943227, 3.998786, 12.00496], [2.943227, 3.998786, 15.140795], [2.943227, 3.998786, 18.27663], [-0.059293, 7.900984, 12.00496], [-0.059293, 7.900984, 15.140795], [-0.059293, 7.900984, 18.27663], [-0.059293, 7.900984, 0.0], [1.302342, 1.763107, 10.437042], [1.302342, 1.763107, 13.572877], [1.302342, 1.763107, 16.708712], [1.302342, 1.763107, 19.844547], [1.581592, 10.136662, 13.572877], [1.581592, 10.136662, 16.708712], [1.581592, 10.136662, 19.844547], [4.345082, 1.014422, 12.00496], [4.345082, 1.014422, 15.140795], [4.345082, 1.014422, 18.27663], [-1.461148, 10.885347, 12.00496], [-1.461148, 10.885347, 15.140795], [-1.461148, 10.885347, 18.27663], [-1.461148, 10.885347, 0.0], [0.007093, 4.787312, 10.437042], [0.007093, 4.787312, 13.572877], [0.007093, 4.787312, 16.708712], [0.007093, 4.787312, 19.844547], [2.876841, 7.112457, 13.572877], [2.876841, 7.112457, 16.708712], [2.876841, 7.112457, 19.844547]]}, "structure_after_relaxing_A": {"symbols": ["O", "O", "O", "O", "O", "O", "O", "O", "O", "O", "O", "O", "O", "O", "O", "O", "O", "O", "O", "O", "O", "O", "O", "O", "O", "O", "O", "O", "O", "O", "O", "O", "O", "O", "O", "O", "O", "O", "O", "O", "O", "O", "Al", "Al", "Al", "Al", "Al", "Al", "Al", "Ga", "Ga", "Ga", "Ga", "Ga", "Ga", "Ga", "Ga", "Ga", "Ga", "Ga", "Ga", "Ga", "Ga", "Ga", "Ga", "Ga", "Ga", "Ga", "Ga", "Ga", "O", "O", "O", "O", "O", "O", "O", "O", "O", "O", "O", "O", "O", "O", "O", "O", "O", "O", "O", "O", "O", "O", "O", "O", "O", "O", "O", "O", "O", "O", "O", "O", "O", "O", "O", "O", "O", "O", "O", "O", "O", "O", "In", "In", "In", "In", "In", "In", "In", "Al", "Al", "Al", "Al", "Al", "Al", "Al", "Ga", "Ga", "Ga", "Ga", "Ga", "Ga", "Ga", "Ga", "Ga", "Ga", "Ga", "Ga", "Ga", "Ga"], "cell": [[5.809, 0.0, 0.0], [-2.925066, 11.899769, 0.0], [0.0, 0.0, 21.412464]], "positions": [[0.19427, 1.89704, -0.130278], [0.162009, 1.985913, 2.955143], [0.155898, 1.981749, 5.964024], [0.202387, 1.90527, 9.029123], [2.788917, 2.122015, 2.982875], [2.794061, 2.137197, 5.964024], [2.772723, 2.087658, 8.981288], [0.053112, 5.776542, -0.053949], [0.033076, 5.933361, 2.956665], [0.035914, 5.950538, 5.964024], [0.055595, 5.973211, 8.956323], [2.817109, 5.901514, 3.003508], [2.84802, 5.949231, 5.964024], [2.824695, 5.910362, 8.953671], [0.176549, 9.985455, -0.10982], [0.100768, 9.781045, 2.973561], [0.089873, 9.762572, 5.964024], [0.10072, 9.801222, 8.937401], [2.722115, 9.979218, 2.971281], [2.728036, 9.91802, 5.964024], [2.729423, 9.978279, 8.975362], [4.320342, 0.078528, 1.454022], [4.297626, 0.031885, 4.473018], [4.308297, 0.055326, 7.469739], [1.604609, 3.879388, 1.469525], [1.61184, 3.928555, 4.473018], [1.603603, 3.913364, 7.452284], [1.547771, 3.795498, 10.341056], [4.115479, 4.007709, 1.504788], [4.146273, 4.044425, 4.473018], [4.151189, 4.034939, 7.427948], [-1.377592, 7.887385, 1.680076], [-1.262339, 7.855344, 4.473018], [-1.26823, 7.847394, 7.424368], [-1.334508, 7.926892, 10.251482], [1.335447, 8.021207, 1.603964], [1.272094, 7.971214, 4.473018], [1.277835, 7.978924, 7.446232], [-1.414227, 11.8602, 1.463732], [-1.413692, 11.867884, 4.473018], [-1.409068, 11.859683, 7.458134], [-1.427634, 11.885632, 10.48369], [2.943841, 4.008805, 0.029105], [2.966636, 4.049258, 3.004007], [2.977465, 4.0897, 5.964024], [2.957586, 4.029196, 8.881475], [-0.085874, 7.826174, 3.032503], [-0.093531, 7.810069, 5.964024], [-0.078509, 7.859016, 8.875153], [1.369445, 1.876858, 1.431956], [1.386395, 1.920402, 4.473018], [1.374481, 1.888881, 7.481014], [1.55884, 10.052838, 1.440298], [1.497539, 9.979367, 4.473018], [1.506775, 10.015032, 7.473542], [1.558118, 10.058384, 10.512638], [4.355258, 1.086, -0.089207], [4.357757, 1.100007, 2.973584], [4.353545, 1.100213, 5.964024], [4.362651, 1.106535, 8.983014], [-1.453373, 10.807647, 2.970066], [-1.469611, 10.799557, 5.964024], [-1.454164, 10.827825, 8.980807], [-0.03613, 4.803287, 1.498831], [-0.017654, 4.879998, 4.473018], [-0.019951, 4.88857, 7.460866], [2.867477, 6.953231, 1.512609], [2.901588, 7.019771, 4.473018], [2.898616, 7.006879, 7.462236], [2.887826, 7.053298, 10.392509], [0.201995, 1.877671, 12.027772], [0.190585, 1.823605, 15.140795], [0.18805, 1.878753, 18.269102], [2.699839, 1.91242, 11.998521], [2.680949, 1.862334, 15.140795], [2.692803, 1.886921, 18.275613], [2.764484, 2.066903, -0.074053], [0.040592, 5.72325, 12.014006], [0.062675, 5.76862, 15.140795], [-0.000531, 5.7098, 18.301094], [2.84517, 6.168924, 12.016901], [2.821259, 6.131149, 15.140795], [2.776835, 6.114432, 18.245887], [2.828901, 5.935566, -0.050442], [0.178496, 9.988486, 12.056957], [0.202985, 10.037435, 15.140795], [0.200601, 10.011085, 18.274006], [2.730136, 10.017967, 12.084136], [2.693349, 10.076164, 15.140795], [2.697035, 10.078601, 18.25455], [2.726579, 10.013948, -0.127214], [4.314806, 0.059167, 10.48687], [4.340822, 0.038919, 13.574302], [4.340293, 0.046621, 16.708712], [4.336441, 0.03542, 19.814272], [1.502456, 3.705243, 13.560031], [1.477548, 3.692052, 16.708712], [1.54893, 3.757044, 19.943634], [4.215572, 3.970845, 10.252514], [4.284383, 3.836143, 13.554621], [4.28986, 3.853941, 16.708712], [4.166759, 3.929391, 20.038505], [-1.395403, 8.041238, 13.558302], [-1.405926, 8.045828, 16.708712], [-1.452483, 7.986409, 19.841022], [1.325279, 8.052432, 10.327907], [1.381431, 8.192367, 13.560965], [1.406386, 8.207717, 16.708712], [1.391281, 8.151121, 19.839366], [-1.4462, 11.880658, 13.585286], [-1.456359, 11.853148, 16.708712], [-1.426236, 11.907377, 19.801864], [2.981799, 4.059254, 11.944364], [2.943227, 3.998786, 15.140795], [2.970801, 4.018455, 18.320392], [-0.101124, 7.840041, 11.944361], [-0.059293, 7.900984, 15.140795], [-0.072839, 7.847657, 18.29119], [-0.121898, 7.853998, 0.016828], [1.367629, 1.842328, 10.508162], [1.318523, 1.797565, 13.593938], [1.302342, 1.763107, 16.708712], [1.358885, 1.836155, 19.793599], [1.560812, 10.111057, 13.602021], [1.581592, 10.136662, 16.708712], [1.558056, 10.094664, 19.781654], [4.362224, 1.048104, 12.039592], [4.345082, 1.014422, 15.140795], [4.358923, 1.023863, 18.264521], [-1.456014, 10.895211, 12.040953], [-1.461148, 10.885347, 15.140795], [-1.453841, 10.875952, 18.267326], [-1.463046, 10.885158, -0.092826], [0.004697, 4.824863, 10.394512], [0.009076, 4.767422, 13.582964], [0.007093, 4.787312, 16.708712], [-0.022674, 4.720126, 19.877475], [2.871344, 7.130665, 13.584055], [2.876841, 7.112457, 16.708712], [2.842289, 7.014889, 19.858877]]}}, "run_times": ["r²SCAN relaxation of a strained layer in the DFT code, 2 runs (20 atoms): 29 to 44 s each on 16 vCPUs (AMD EPYC).", "r²SCAN bands and permittivity of a strained layer in the DFT code, 2 runs (20 atoms): 293 to 294 s each on 16 vCPUs (AMD EPYC).", "r²SCAN, HSE06, dielectric-dependent hybrid and spin–orbit levels of a strained layer in the DFT code, 2 runs (20 atoms): 62 to 68 s each on 16 vCPUs (AMD EPYC).", "r²SCAN relaxation of the superlattice (140 atoms): 132 s on 16 vCPUs (AMD EPYC)."]}